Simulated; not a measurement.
{"step": "Ir(hfac)(CO)2* → Ir(CF3C(O)CC(CF3)O)(CO)2* + H*", "covered_by": "Al*, 18 in the cell, or 11.2 a nm²", "abbreviations": {"hfac": "hexafluoroacetylacetonate, C5HO2F6"}, "face": "Ir(111)", "about": "Part of a network of reactions for the thermal atomic layer deposition of Ir on itself. The slab was cut from the crystal at rev-vdW-DF2's lattice (a = 3.859 Å), and is 11.1 Å thick, with its lowest 67% of atoms held. In rev-vdW-DF2's tests of this slab with Cl, CO and an adatom, a finer k-mesh than the energies' moved an energy of adsorption by up to 0.02 eV (1.0%), a wider cell (where the site was the same) by 0.05 eV (2.3%), and more held layers by 0.06 eV (2.9%), where the percentages are of those energies' mean size.", "method": "Plane-wave PAW DFT in our DFT code. rev-vdW-DF2 made the structures and vibrations, from starts that learned potentials proposed, and r²SCAN+rVV10, optB88-vdW and RPBE are single points on those structures. optB88-vdW is close kin to rev-vdW-DF2, so their agreement shows little. RPBE has no dispersion, so it binds large fragments too weakly, to the slab and to each other. A star marks what is adsorbed. Energies are electronic, with no zero-point energy unless they say so. PET-MAD ran with D3 dispersion. The slab is Ir150, with its lowest 100 atoms held, in a cell of 1.61 nm² by 30 Å, with a dipole correction. Its k-mesh is 2×2 shifted for structures and 3×3 shifted for energies, which are extrapolated from a Gaussian smearing of 0.2 eV. Each energy had a search for lower electronic states. rev-vdW-DF2's also tested for a magnet, and the other methods have spin only where it found one. In a bond or a structure the slab's atoms are marked (s) and the layer's (l), and z is from the slab's highest atom under the layer alone. Atoms count as bonded within 1.22 times the sum of their covalent radii plus 0.1 Å, and hollows of different stacking aren't told apart. Wavenumbers are with the slab held still, so by the reduced mass the stretch of a bond to one of its atoms is too low, by up to about half where that atom is much the lighter. The layer is held still too, so the stretch of a heavy atom's bond to one of its light atoms can be several times too low. The layer serves as the surface. Its atoms stay near their places in the lowest arrangement found in which all touch the slab, and none of the slab's moves by over about 1.8 Å. Each energy is taken against that layer alone. Whatever the equation names is added to the whole layer. Whether such a layer would form, or last at a process's temperature, isn't tested here. Each reactant and product is at its lowest found, in a cell of its own with the whole layer.", "the_layer_alone_in_rev-vdW-DF2": {"copies_by_their_bonds": {"Al to 3 Ir": 18}, "contacts_of_bonding_length_between_copies": {"Al–Al": 33}}, "search": "The learned potential PET-MAD began 18 scans and 40 guesses with the bonds half made, and refined the lowest. DFT tried 3 of its lowest paths, and a lower one may exist. Moves between sites are taken to be faster than the step.", "known_errors": ["Against 15 barriers of small molecules on Ru, Rh, Ir and NiAl, derived from measurements (three are those of functionals that match molecular beams, one of them RPBE), the mean absolute error was 0.41 eV (46% of the mean size) in rev-vdW-DF2, 0.50 (55%) in r²SCAN+rVV10, 0.35 (39%) in optB88-vdW and 0.16 (18%) in RPBE. On average rev-vdW-DF2 put the 7 from the gas 0.56 eV (77%) too low, the 5 splittings on the surface 0.29 eV (31%) too low and the 3 recombinations 0.28 eV (22%) too high. In rev-vdW-DF2, 29 differences between them of over 0.2 eV (0.87 on average) were 58% off, and 86% had the right sign. So rev-vdW-DF2 missed our pass mark (0.2 eV and 25%, with differences under 50% off and 85% right in sign). RPBE met it. Trends between faces are barely tested. No measured case had a halogen, a precursor or a large ligand, or was on Mo or a silicide.", "In all 26 whole reactions that were checked against tabulated enthalpies (of metal halides, carbonyls and RuO₄), all four methods put the way from the gaseous precursor to the film too far uphill, by a mean 1.6 to 1.9 eV a molecule (47% to 57% of the mean size). Their spread doesn't show this error, and how it's shared among the steps is unknown.", "That check is of clean faces. Among spectators only two values were checked, water's binding among O on Ru and CO's barrier to burning among O on Rh (with 0.44 of a layer, against the measured 0.5), and the mean absolute error was 0.18 eV (20% of the mean size) in rev-vdW-DF2, 0.33 (37%) in r²SCAN+rVV10, 0.18 (21%) in optB88-vdW and 0.27 (30%) in RPBE. These are too few for a pass.", "A lower arrangement may exist. A fragment that is no step's reactant has seldom had such a start.", "Of 161 random states and tops on covered faces, a search twice as long from another seed found one lower by over 0.1 eV for 29 (18%), by 1.12 eV at most, and only a higher one for 25. It found one for 1 of the 2 that had none.", "In 14 random cases with no spin in the narrower cells, VASP's r²SCAN+rVV10 gave the saddles' heights over their two ends within 0.008 eV of this program's on average (1.0% of their mean size), and 0.04 eV at worst."], "outcome": "On the lowest proposed path DFT couldn't converge this step's saddle, so the barrier is only an estimate, which may be too high or too low. The top is no stationary point: DFT relaxed it with its reacting coordinates held where PET-MAD's path was highest, and with springs on any other bond within the adsorbate that was about to part. ", "top_above_the_reactants_eV": {"clean": {"rev-vdW-DF2": 1.06, "r²SCAN+rVV10": 1.05, "optB88-vdW": 1.18, "RPBE": 1.0}}, "top_above_the_free_molecule_eV": {"clean": {"rev-vdW-DF2": -1.79, "r²SCAN+rVV10": -2.57, "optB88-vdW": -1.66, "RPBE": 0.93}}, "in_rev-vdW-DF2": {"apart": {"Ir(hfac)(CO)2*": "Ir to 4 Al; O to 2 Al (×2)"}, "at_the_top": {"bonds_to_the_slab_Å": {"Ir1–Al(l)": [2.53, 2.57, 2.61, 2.81], "O6–Al(l)": [1.86, 1.91], "C7–Al(l)": [2.08], "C8–Al(l)": [1.96], "H9–Al(l)": [1.87], "O11–Al(l)": [1.84, 1.84]}, "own_bonds_Å": {"Ir1–C2": 1.93, "C2–O3": 1.16, "Ir1–C4": 1.91, "C4–O5": 1.16, "O6–C7": 1.57, "C7–C8": 1.47, "Ir1–C10": 2.25, "C8–C10": 1.47, "C10–O11": 1.65, "C10–C12": 1.53, "C12–F13": 1.36, "C12–F14": 1.36, "C12–F15": 1.35, "C7–C16": 1.52, "C16–F17": 1.4, "C16–F18": 1.34, "C16–F19": 1.35}, "bader_charge_e": -6.12, "bader_charges_e": {"Ir1": -1.42, "C2": 0.91, "O3": -1.11, "C4": 0.92, "O5": -1.11, "O6": -1.36, "C7": -0.2, "C8": -0.63, "C10": 0.11, "O11": -1.38, "C12": 1.74, "F13": -0.62, "F14": -0.63, "F15": -0.63, "C16": 1.69, "F17": -0.65, "F18": -0.62, "F19": -0.64}, "work_function_eV": {"the_layer_alone": 4.57, "with_it": 5.32}, "wavenumbers_cm-1": "1086i 59i 42 48 54 59 63 71 73 80 95 101 122 135 143 166 188 202 230 256 284 323 360 370 394 432 434 445 453 457 476 476 492 496 509 519 554 589 605 621 666 672 734 753 827 835 923 990 1062 1093 1098 1110 1124 1204 1245 1971 1999"}}, "notes": ["Ir(hfac)(CO)2* is bound differently on the clean face (Ir to 3 Ir; C to 1 Ir (×4)), so the two faces' values are of unlike states.", "Past the top further bonds part, to give Ir(CF3CCC(CF3)O)(CO)2* + H* + O*, so the path doesn't end at the equation's products.", "The two faces' tops are bound in unlike ways, so their difference includes a change of path."], "doubts": ["Some of these results are doubtful; see the notes after them."], "notes_on_the_results": {"doubts": ["Ir(hfac)(CO)2* moves an atom of the slab or the layer by 1.15 Å, so it doesn't simply lie on the face as that was cut.", "On PET-MAD 33 of 112 starts of Ir(hfac)(CO)2* broke up, so it may split as it lands. Its state is only the lowest that stayed whole.", "The top moves an atom of the slab or the layer by 1.21 Å, so it doesn't simply lie on the face as that was cut."]}, "run_times": ["a search for a fragment's layers with the learned potential PET-MAD (181 atoms): 2,520 s on 16 vCPUs (AMD EPYC).", "anneals by molecular dynamics, and relaxations with a learned potential, and not DFT (168 atoms): 87 s on one shared H100.", "relaxations with a learned potential, and not DFT (168 atoms): 2 s on one shared H100.", "rev-vdW-DF2 relaxation of a slab in our DFT code, 5 runs (168 atoms): 169 to 457 s each on 16 vCPUs (AMD EPYC, Intel Xeon).", "a run of our DFT code that needed more memory, 3 runs (168 to 187 atoms): 256 to 484 s each on 16 vCPUs (AMD EPYC, Intel Xeon).", "rev-vdW-DF2 single point on a slab in our DFT code, with a search for lower electronic states, 3 runs (168 to 187 atoms): 1,373 to 1,646 s each on 32 vCPUs (Intel Xeon).", "a search for a fragment's poses with the learned potential PET-MAD (187 atoms): 6,046 s on 16 vCPUs (Intel Xeon).", "a search for a step's saddles with the learned potential PET-MAD (187 atoms): 5,005 s on 16 vCPUs (AMD EPYC).", "rev-vdW-DF2 search for a saddle and its ends in our DFT code, with the learned potential PET-MAD choosing the steps (187 atoms): 23,234 s on 16 vCPUs (Intel Xeon).", "r²SCAN+rVV10 single point on a slab in our DFT code, with a search for lower electronic states, 2 runs (168 to 187 atoms): 1,509 to 1,546 s each on 16 vCPUs (Intel Xeon).", "optB88-vdW single point on a slab in our DFT code, with a search for lower electronic states, 2 runs (168 to 187 atoms): 177 to 361 s each on 16 vCPUs (AMD EPYC, Intel Xeon).", "RPBE single point on a slab in our DFT code, with a search for lower electronic states, 2 runs (168 to 187 atoms): 310 to 494 s each on 16 vCPUs (Intel Xeon).", "rev-vdW-DF2 single point on a slab in our DFT code, with a search for lower electronic states (168 atoms): 373 s on 16 vCPUs (Intel Xeon).", "rev-vdW-DF2 force constants of an adsorbate by finite differences in our DFT code, 4 runs (187 atoms): 2,596 to 4,004 s each on 16 vCPUs (Intel Xeon)."]}